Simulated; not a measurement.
{"formula": "MnAl2", "space_group": "Cmcm", "property": "magnetic moments under pressure", "method": {"name": "r²SCAN, from cells of slightly less and more volume with the shape and atoms relaxed, at 0 K", "program": "dft", "known_error": "In our tests of r²SCAN on three strongly magnetic metals, the net moment's fall with pressure was within 12% of the measured one in two of them, but three times too small in YFe₂, and in 29 crystals whose d ln m/d ln V was 1 or more, another meta-GGA found no magnetic order in half, and typically differed by a factor of two in the rest."}, "notes": ["r²SCAN can give V, Cr or Mn moments that are too large, or that the real metal lacks, and may then make it far too soft. In one test, on ten metals in which a third or more of the atoms were of those elements and had at least 1 μB, three bulk moduli were 24 to 43% below the measured ones, and the rest within 18%.", "The remaining notes are on the crystal's structure and ground state.", "r²SCAN can give a metal moments that are too large, or that the real one lacks, and can choose the wrong order."], "structure": {"cell": {"a": 3.745, "b": 12.027, "c": 3.76}, "sites": [["Mn", "4c", 0, 0.089, 0.25], ["Al", "4c", 0, 0.4238, 0.25], ["Al", "4c", 0, 0.7497, 0.25]], "relaxed_in": "r²SCAN", "starting_structure": "a calculated one from the Alexandria database"}, "values": {"log_moment_slope_with_log_volume": 1.3, "hydrostatic_bulk_modulus_GPa": 101}, "ground_state": {"method": "r²SCAN", "program": "dft", "energy_above_hull_meV_per_atom": 0, "magnetic_order": "antiferromagnetic"}, "notes_on_the_results": {"notes": ["With 2% less and more volume (steps of 0.02 in ln V), and the shape and atoms relaxed, in the same magnetic order, the pressure changes by +2.10 and −1.93 GPa, which is a bulk modulus of 101 GPa. Each 1% of volume changes a by 0.39%, b by 0.29% and c by 0.32%.", "The integral of the spin density's size, which is 1.15 μB per atom, changes by −2.65% when squeezed and by +2.56% when stretched, so d ln m/d ln V is 1.30."]}, "run_times": {"this_property": ["r²SCAN relaxation in a fixed cell, 8 runs (12 atoms, 540 k-points, spin-polarised): from 15 s to 42 s (both of those: 1 step) on 16 vCPUs, summing to 3.0 min."]}}